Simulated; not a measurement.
{"formula": "K2PrSmS4", "space_group": "P2/m", "property": "refractive index and optical absorption", "method": {"name": "r²SCAN+rVV10 by independent particles, moved to HSE06's gap, without excitons, local fields, phonons or spin–orbit coupling", "program": "our DFT code", "known_error": "We have no test with 4f electrons held in the core, and in our tests on 54 other crystals with direct gaps over 1.2 eV, it missed the refractive index measured below the gap by 3% on average."}, "notes": ["The 4f electrons of Pr and Sm are held in the core, so every transition from or to them is missing, and the real crystal can absorb light below these onsets.", "The onsets share the error of HSE06's gap. In our tests on six semiconductors with 4f electrons in the core, HSE06's gap was narrower than the measured one, mostly an edge of absorption, by 0.35 eV on average and by up to 0.6.", "The remaining notes are on the crystal's structure and ground state.", "Pr and Sm are calculated as trivalent, with their 4f electrons held in the core, so those moments and levels are left out. Their PAW files are pslibrary's, regenerated with an added f projector that was set by agreement with VASP.", "Sm's empty 4f level may really lie below the conduction band, and narrow the gap.", "The gap in r²SCAN+rVV10 is usually too narrow, unless a real 4f level lies inside it."], "structure": {"cell": {"a": 7.204, "b": 4.158, "c": 7.672, "beta": 108.24}, "sites": [["K", "1a", 0, 0, 0], ["K", "1e", 0.5, 0.5, 0], ["Pr", "1f", 0, 0.5, 0.5], ["Sm", "1g", 0.5, 0, 0.5], ["S", "2m", 0.2422, 0, 0.7116], ["S", "2n", 0.2683, 0.5, 0.2907]], "relaxed_in": "r²SCAN+rVV10", "starting_structure": "a calculated one from the Alexandria database"}, "values": {"refractive_index_at_long_wavelengths": 2.17, "electronic_permittivity": 4.73, "refractive_index_at_589_nm": 2.29, "refractive_index_at_589_nm_by_polarisation": {"perpendicular to the ab plane": 2.18, "along b": 2.33, "along a": 2.34}, "birefringence_at_long_wavelengths": 0.119, "birefringence_at_589_nm": 0.151, "abbe_number": 14, "onset_of_direct_absorption_at_1_per_μm_eV": 3.58, "onset_above_band_gap_eV": 0.47, "onset_of_direct_absorption_at_10_per_μm_eV": 3.71, "direct_absorption_at_589_nm_per_μm": 0, "efficiency_of_an_ideal_solar_cell_0.5_μm_thick_by_direct_absorption_percent": 0.9}, "ground_state": {"method": "r²SCAN+rVV10", "program": "our DFT code", "energy_above_hull_meV_per_atom": 2, "magnetic_order_without_4f_moments": "none"}, "notes_on_the_results": {"notes": ["Every transition is moved up by 0.59 eV, which makes the least direct gap 3.12 eV, as in HSE06. That is also its band gap, to within 0.02 eV.", "The transition across r²SCAN+rVV10's least direct gap, at Γ, is weak: its Kane energy 2|p|²/m is 0.01 eV, as a mean over polarisations. That is summed over the 2 transitions within about 0.03 eV of the lowest. The first transition at that point whose mean Kane energy is 1 eV or more lies 0.52 eV higher.", "Direct absorption that is under 1 per μm, but can still matter in a thick piece, begins at the least direct gap of 3.12 eV.", "The polarisations' onsets lie close together: their spread, from where one reaches 1 per μm to where all do, is 0.07 eV.", "Up to 10 eV, the mean ε₂, smoothed by 0.1 eV, has peaks of 6.6 at 4.4 eV, 8.6 at 7.2 eV and 7.0 at 8.0 eV.", "Sunlight (AM1.5G) offers 1.3 mA/cm² above the band gap of 3.11 eV, of which a film 500 nm thick on a mirror, with no reflection at its front, absorbs 0.4. With only the radiative loss of a perfect absorber with that gap, a film's efficiency would be 0.9%."]}, "run_times": {"this_property": ["Our DFT code, HSE06 single point with band energies (8 atoms, 48 k-points, bands at 4 k-points): 64 s on 16 vCPUs (Intel Xeon).", "Our DFT code, r²SCAN+rVV10 single point with independent-particle optics (8 atoms, 80 k-points, 82 bands, k·p interpolation between the k-points): 28 s on 4 vCPUs (AMD EPYC).", "Our DFT code, r²SCAN+rVV10 single point with independent-particle optics (8 atoms, 80 k-points, 1 k-point for the optics, 28 empty bands): 17 s on 4 vCPUs (Intel Xeon).", "Together these used 20 vCPU-minutes."]}}